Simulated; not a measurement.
{"formula": "NbNi2TeSe2", "space_group": "P2_1/m", "property": "electric field gradients and quadrupole couplings", "method": {"name": "r²SCAN+rVV10", "program": "our DFT code", "known_error": "In our tests on 74 crystals, 83 quadrupole couplings of various elements lay typically 10% from the measured ones, and within 25% four times in five, though small ones can be far off."}, "notes": ["The gradients are for atoms at rest. Vzz is the tensor's principal value of largest size. A coupling is the size of eQVzz/h, for the isotope's tabulated quadrupole moment Q (Stone, IAEA, INDC(NDS)-0833, 2021). A site's number counts its element's sites in the structure's order.", "Spin–orbit coupling is left out, which can move the gradients at and beside Te. In our tests it moved some heavy elements' by next to nothing, and Bi's in Bi₂Se₃ by over half."], "caution": "Some of these results are doubtful; see the notes after them.", "structure": {"cell": {"a": 7.006, "b": 3.592, "c": 9.962, "beta": 105.53}, "sites": [["Ni", "2e", 0.0584, 0.25, 0.4333], ["Ni", "2e", 0.5938, 0.25, 0.0873], ["Nb", "2e", 0.2219, 0.25, 0.701], ["Te", "2e", 0.9735, 0.25, 0.1685], ["Se", "2e", 0.5731, 0.25, 0.8445], ["Se", "2e", 0.7208, 0.25, 0.4861]], "relaxed_in": "r²SCAN+rVV10", "starting_structure": "a calculated one from the Open Quantum Materials Database"}, "values": {"sites": {"Ni1": {"Vzz_1e21_V_per_m2": 3.43, "asymmetry": 0.12, "isotope": "61Ni", "quadrupole_coupling_size_MHz": 13.4, "highest_NQR_line_MHz": 6.74}, "Ni2": {"Vzz_1e21_V_per_m2": -3.63, "asymmetry": 0.83, "isotope": "61Ni", "quadrupole_coupling_size_MHz": 14.2, "highest_NQR_line_MHz": 7.88}, "Nb": {"Vzz_1e21_V_per_m2": -4.38, "asymmetry": 0.19, "Vzz_axis": "at 20° to its shortest bond (to Se)", "isotope": "93Nb", "quadrupole_coupling_size_MHz": 33.9, "highest_NQR_line_MHz": 5.63}, "Te": {"Vzz_1e21_V_per_m2": -14.6, "asymmetry": 0.53}, "Se1": {"Vzz_1e21_V_per_m2": -13.9, "asymmetry": 0.69}, "Se2": {"Vzz_1e21_V_per_m2": -10.7, "asymmetry": 0.56}}}, "ground_state": {"method": "r²SCAN+rVV10", "program": "our DFT code", "energy_above_hull_meV_per_atom": 46, "magnetic_order": "none"}, "notes_on_the_results": {"notes": ["By Löwdin's projections, Nb's d orbitals hold 4.31 electrons, and dxy + dx²−y² − (dxz + dyz)/2 − dz² is −0.04, with z along the axis of Vzz. These counts move charge from anions to cations, so they compare only between sites with like neighbours, and to about 0.03 electron. A positive imbalance makes Vzz more positive, but uneven p orbitals, which aren't counted, often outweigh it.", "The gradient at Ni1 and Ni2 is less sure than the known error says. In our repeats of gradients over 0.3 × 10²¹ V/m² that passed our other checks, our DFT code's and VASP's sizes differed by over a quarter at 17 of 48 sites of Ni and 12 of 44 of Ir, against 4% of all others.", "At Ni1, Ni2, Te, Se1 and Se2, a coarser mesh of k-points may change the gradient by up to a quarter, or by 0.04 × 10²¹ V/m² where it is small.", "Where the asymmetry is near 1, Vzz's sign and axis say little.", "The remaining notes are on the crystal's structure and ground state.", "Another structure of this formula, one from OQMD in space group P2_1/m too but with its atoms arranged differently, lies 21 meV per atom below the crystal."]}, "run_times": {"this_property": ["Our DFT code, r²SCAN+rVV10 single point with electric field gradients, 2 runs (12 atoms): 16 s (396 k-points) and 17 s (770 k-points) on 16 vCPUs (AMD EPYC).", "Our DFT code, r²SCAN+rVV10 single point (12 atoms, 392 k-points): 45 s on 16 vCPUs (Intel Xeon).", "Together these used 21 vCPU-minutes."]}}